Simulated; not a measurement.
{"formula": "ZnSb2O6", "space_group": "P4_2/mnm", "property": "point defect", "of": {"defect": "Zn vacancy"}, "method": {"name": "r²SCAN supercell at one k-point, searched from several starting structures in PBEsol, corrected for its size, and set against HSE06's band edges", "program": "VASP 6.6.1, with our DFT code for the band edges and the permittivity, and pydefect 0.10.1 for the correction", "known_error": "This sort of defect wasn't checked systematically, but donors' levels deeper than 0.1 eV were 0.4 eV from measured ones on average, and anion vacancies' 0.6 eV, and localised holes were up to 0.8 eV too deep; formation energies were 0.5 eV off for Schottky and Frenkel pairs, nearly all in halides, and a like calculation of neutral oxygen vacancies was 0.8 eV off."}, "notes": ["Charges from +2 to −2 were calculated, in a supercell of 90 atoms whose images lie 10.4 Å apart. There, at one mean-value k-point, away from Γ, VASP relaxed 28 defect structures with PBEsol, and then, with r²SCAN, the best at each charge that the defect held. A relaxation stops, often at its first step in the second functional, once it is predicted to gain under 4 meV more in the first or 8 meV in the second, and that gain is counted. One that runs out of steps may have up to 50 meV left. The size correction (after Kumagai and Oba) uses a static permittivity of 10.0 to 12.6 by axis.", "At a charge of 0 or above, the vacancy's holes can bond the anions around it in many ways. So further starting structures brought those anions together, or moved one towards the empty site. The most promising new structures, if any, were also relaxed in r²SCAN, and count where it finds them clearly lower. A still lower one isn't ruled out.", "O₂ is taken as no richer than at 1000 K and 1 bar, and all else is at 0 K.", "The remaining notes are on the crystal's structure and ground state.", "The gap of an oxide of Zn, Cd, In or tetravalent Sn in r²SCAN is often half the real one."], "caution": "Some of these results are doubtful; see the notes after them.", "values": {"host_band_gap_eV": 2.77, "stable_charges": [2, -1, -2], "further_charges_may_be_stable": true, "transition_levels": [{"charges": "+2/-1", "above_valence_band_eV": null, "below_conduction_band_eV": null}, {"charges": "-1/-2", "above_valence_band_eV": 1.24, "below_conduction_band_eV": 1.52, "kind": "hole localised at the defect"}], "formation_energy_with_fermi_level_at_valence_band_top_eV": {"+2": 3.09, "0": 5.04, "-1": 5.55, "-2": 6.8}, "formation_energy_with_fermi_level_in_mid_gap_eV": 4.03, "growth_for_these_energies": {"favours_the_defect": "most", "chemical_potentials_from_elements_at_0_K_eV": {"Zn": -3.25}, "in_equilibrium_with": ["O₂ gas at 1000 K and 1 bar", "solid SbO₂ from the Materials Project"]}, "opposite_growth": {"chemical_potentials_from_elements_at_0_K_eV": {"Zn": -1.26}, "in_equilibrium_with": ["solid Zn₇Sb₂O₁₂", "solid ZnSb₂O₄ from the Materials Project"], "adds_to_formation_energy_eV": 1.98}, "unpaired_electrons": {"+2": 0, "-1": 1, "-2": 0}, "capture_of_a_carrier": {"charge_before": -1, "captures": "electron", "zero_phonon_line_eV": 1.52, "relaxation_energy_eV": 1.08, "mean_phonon_energy_meV": 54, "huang_rhys_factor": 19.9, "classical_barrier_to_nonradiative_capture_eV": 0.05, "emission_peak_if_radiative_eV": null, "emission_width_at_300_K_eV": null}}, "structure": {"cell": {"a": 4.682, "c": 9.294}, "sites": [["Zn", "2a", 0, 0, 0], ["Sb", "4e", 0, 0, 0.3322], ["O", "4f", 0.3111, 0.3111, 0], ["O", "8j", 0.3007, 0.3007, 0.3267]], "relaxed_in": "r²SCAN", "starting_structure": "a measured one from the Crystallography Open Database"}, "ground_state": {"method": "r²SCAN", "program": "our DFT code", "energy_above_hull_meV_per_atom": 0, "magnetic_order": "none"}, "notes_on_the_results": {"notes": ["Aligned by the mean electrostatic potential, HSE06's valence-band top lies 0.93 eV below r²SCAN's, and its conduction-band bottom 0.28 eV above r²SCAN's, whose gap is 1.56 eV with the supercell's settings. These values leave out spin–orbit coupling, which hardly changes the ground state's gap. Unless it is said below, a deep level stays put while those edges move, so its depth changes by that edge's shift.", "The level (+2/−1) isn't settled, since if the localised hole comes out too deep, it comes out too near the valence band. The crossing (+2/−2) doesn't depend on that, and lies 0.93 eV above the valence-band top. At the level (−1/−2) the hole is localised on a single O (one with 2 Sb neighbours). Its energy is taken from the orbital that it empties, in the distorted cell with that orbital filled, since r²SCAN would spread it out, and moves with the valence-band top from r²SCAN to HSE06.", "At a charge of −2, its 6 nearest O (at first 2.07 Å away) move about 0.05 Å outwards. At a charge of +2, one O atom nearby moves 2.0 Å, into the empty site, and then has 2 O at 1.42 to 1.53 Å. At a charge of −1 the defect has the localised hole. 77% of its orbital is on one O. The O's 2 bonds to Sb, of 1.93 Å, lengthen by 0.11 Å.", "At a charge of 0 it or the atoms near it can rearrange, but the best such structure that was found misses being stable by 0.31 eV where it comes nearest: one O atom nearby moves 1.0 Å, and then has 1 O at 1.50 Å.", "At a charge of −1 the defect can capture an electron from the conduction-band bottom, which frees 1.52 eV. The atoms then move, by 2.5 amu^½ Å in mass-weighted distance, and give 1.08 eV to phonons, so the emission peaks at 0.44 eV. Of that relaxation, 0.30 eV is the correction for the cell's size, mostly for the ions' polarisation beyond it. The motion and its forces are only those within the cell. By the forces that set off that motion, the phonons' mean energy is 54 meV, and so the Huang–Rhys factor is 20. That makes the band 0.57 eV wide at half its height in the cold, and 0.64 eV at 300 K. The two states' parabolas cross 0.05 eV up, which is the classical barrier to capture without light. Any error in HSE06's gap passes into these energies. Stiff modes rule the phonons' mean energy, so the Huang–Rhys factor is a lower bound. By these energies so much of what the capture frees goes to phonons that it would hardly give light, so its peak and width are only for information. In our tests in GaN, this method's emission peaks were 0.15 to 0.9 eV too low.", "These further numbers aren't settled. A state at a charge of +1 isn't counted, since this method can't put a further, loosely held hole on the same footing as the trapped first one. If it is counted, then by r²SCAN's own states, at +2, +1, 0, −1 and −2, without the trapped one, (+2/+1) lies 0.69 eV above the valence-band top, and (+1/−2) lies 1.01 eV above the valence-band top.", "With the Fermi level at the valence-band top, Sb on Zn's site and a distant vacancy of Sb together cost 2.0 eV less, so there this vacancy may turn into such a pair. The charge +1 came out stable among r²SCAN's own states, so the level that skips it may be false. By this method a hole also traps itself in the perfect crystal, by 0.23 eV, so no more than the rest of its depth binds it to the defect.", "These numbers aren't settled, and are only for information. Counted from the valence-band top, the runs put the level (+2/−1) at 0.82 eV.", "Only the nearest neighbours are listed, so longer bonds may be left out. HSE06 often makes so wide a gap too narrow, by a few tenths of an eV or, in the widest, by over 2 eV, so levels may lie further from one edge or both than is given, and one just inside the true gap may be missed. The edges' error also passes into the formation energies of charged states, and of those with a shallow or localised carrier."]}, "run_times": {"this_property": ["Our DFT code, r²SCAN single point (18 atoms, 75 k-points): 7 s on 4 vCPUs (Intel Xeon 6975P-C).", "Our DFT code, HSE06 single point with band energies (18 atoms, 75 k-points, bands at 2 k-points): 68 s on 16 vCPUs (AMD EPYC).", "Our DFT code, r²SCAN single point with band energies (18 atoms, 108 k-points, bands at 4 k-points): 11 s on 4 vCPUs (Intel Xeon Platinum 8488C).", "Our DFT code, r²SCAN DFPT Γ-point phonons, permittivity and Born charges with their ground state (18 atoms, 64 k-points, further k-points of its own for the field's response): 2.4 min on 4 vCPUs (AMD EPYC).", "pydefect, finite-size charge corrections, 32 runs: 2 to 6 s each on 4 vCPUs, summing to 81 s.", "Its runs, timed or not, include those on the perfect crystal, and any on an element, but not those behind its hull of competing phases."]}}